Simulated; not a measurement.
{"formula": "La2CoGe", "space_group": "P2_1/m", "property": "magnetic ordering temperature, exchange couplings and magnons", "method": {"name": "r²SCAN linear response, with a classical Monte Carlo", "program": "The DFT code and UppASD 6.0.2"}, "notes": ["These values belong to the calculated collinear order, which may well not be the real one, and another order would have others.", "The spins are turned slightly, with all the electrons free to relax, and the energy is mapped on E = −Σ J e·e over pairs of unit vectors, so a positive J favours parallel spins.", "The model leaves out anisotropy, which can hold a collinear order against a small gain.", "The Curie–Weiss temperature is much rougher than an ordering temperature, and can have the wrong sign where couplings compete.", "A coupling's neighbours are the number of such pairs that an atom of its first site has, on average.", "An element's sites are numbered as they come in the structure.", "The remaining notes are on the crystal's structure and ground state.", "r²SCAN puts the magnetic metals Cr, Fe and Co too low in energy beside many of their compounds, so one that has been made can seem unstable, most of all where that element is among its competing phases.", "r²SCAN can give a metal moments that are too large, or that the real one lacks, and can choose the wrong order."], "caution": "Some of these results are doubtful; see the notes after them.", "structure": {"cell": {"a": 6.152, "b": 4.292, "c": 8.437, "beta": 111.31}, "sites": [["La", "2e", 0.1935, 0.25, 0.4178], ["La", "2e", 0.7108, 0.25, 0.9402], ["Co", "2e", 0.1586, 0.25, 0.7798], ["Ge", "2e", 0.6413, 0.25, 0.2928]], "relaxed_in": "r²SCAN", "starting_structure": "a guess, made by putting other elements into a known structure and scaling its cell"}, "values": {"neel_temperature_K": null, "mean_field_temperature_K": null, "curie_weiss_temperature_K": 247, "model_keeps_the_order": false, "magnon_bandwidth_meV": null, "mean_spins_with_what_they_induce_μB": {"Co": 0.89}, "chief_couplings": [{"pair": "Co–Co", "distance_Å": 4.29, "neighbours": 2, "spins": "parallel", "J_meV": 20.7}, {"pair": "Co–Co", "distance_Å": 4.9, "neighbours": 2, "spins": "opposed", "J_meV": 0.9}, {"pair": "Co–Co", "distance_Å": 4.97, "neighbours": 2, "spins": "opposed", "J_meV": 1.2}, {"pair": "Co–Co", "distance_Å": 5.24, "neighbours": 2, "spins": "opposed", "J_meV": -2.1}, {"pair": "Co–Co", "distance_Å": 6.15, "neighbours": 2, "spins": "parallel", "J_meV": 2.9}, {"pair": "Co–Co", "distance_Å": 8.02, "neighbours": 2, "spins": "opposed", "J_meV": -1.3}, {"pair": "Co–Co", "distance_Å": 8.44, "neighbours": 2, "spins": "parallel", "J_meV": 3.5}, {"pair": "Co–Co", "distance_Å": 8.44, "neighbours": 2, "spins": "parallel", "J_meV": 2.3}]}, "ground_state": {"method": "r²SCAN", "program": "dft", "energy_above_hull_meV_per_atom": 170, "magnetic_order": "antiferromagnetic", "kind_of_order_is_decided_in_this_method": false}, "notes_on_the_results": {"notes": ["In this calculation it is a metal. The moment on La1 (0.12 μB) counts as induced, and not as a spin. Induced moments are by Hirshfeld's partitioning.", "All of one atom's couplings add up to: Co +62.7 meV. In such a sum each counts as positive where it favours this order. The model fades them out between 12 and 24 Å, and each sum is of the faded ones, though the chief couplings are given whole. In the model, parallel spins lie 0.53 meV per spin below this order, with the structure held.", "Cooled in UppASD, the model ends in a spiral or canted state, 2.6 meV per spin below this order. That gain is 7.6% of the cooled state's energy. In that state the Co–Co pairs at 4.97 Å that are opposed in this order have a mean cosine of +0.06, and the Co–Co pairs at 7.68 Å that are opposed in this order have a mean cosine of +0.46.", "In a classical Monte Carlo (UppASD) the cooled state orders at 179 K, against 260 K in mean field. Since that state isn't the collinear order that was calculated, neither of its temperatures is given as a value. Couplings from small turns may not hold so far from the calculated order, so they suggest only that turning some spins would lower it. Moments this small change their size as they turn, which the model leaves out, so the temperatures may be wrong by a factor of two or more.", "The response is on a k-mesh of 480 points, with a smearing of 0.1 eV.", "A metal's distant couplings converge slowly. In our test on 142 metals of up to 16 atoms, by the force theorem, a k-mesh 1.5 times as fine, with the couplings faded out by 36 Å, changed the mean-field temperature by a median 1%. It changed those stiffnesses and magnon speeds that we would give as values by a median 3%, and one in ten by over 14%, and it reversed the order's stability against small turns in 9 of the metals.", "The remaining notes are on the crystal's structure and ground state.", "Started from a learned potential's guess instead, DFT relaxes the crystal into another form, with space group P2_1/m and 25.95 Å³ per atom, which is 9 meV per atom lower, and which the energy above the hull doesn't count.", "A non-collinear magnetic order, of which none was calculated, is likely to be lower."]}, "run_times": {"this_property": ["r²SCAN single point (8 atoms, 80 k-points, spin-polarised, light settings): 39 s on 4 vCPUs (AMD EPYC).", "r²SCAN single point with exchange couplings (8 atoms, 480 k-points, spin-polarised): 6.4 min on 16 vCPUs (Intel Xeon).", "UppASD, classical Heisenberg Monte Carlo temperature scan with the model's ground state (2 spins and 536 couplings per cell, supercells of some thousands of spins): 10 min on 2 vCPUs (AMD EPYC).", "Together these used 2.1 vCPU-hours."]}}